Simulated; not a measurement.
{"material": "amorphous SiO₂/largely crystalline HfO₂ with an oxide layer of 50% Mg and 50% Zr", "family": "dipole layers between amorphous silica and largely crystalline hafnia", "design": {"dopant": "Zr", "codopant": "Mg", "share": 50}, "added_cations_1e14_per_cm2": {"Mg": 3.63, "Zr": 3.63}, "method": "Learned potentials made this structure. NEP89 quenched the two films, and PET-MAD relaxed them, and then, with every mass set to 25 u, melted the middle of the stack at 5000 K, held it at 3200 K for 4.5 ps, cooled it to 1400 K in 9 ps and then to 100 K, and relaxed it. r²SCAN at 500 eV (PAW, Γ point, dipole correction) then relaxed it for up to 12 steps, towards 0.12 eV/Å. Atoms tagged 0 stayed where the potentials put them, and those tagged 2 moved as one body. The undoped stacks' and crystalline oxides' values were calculated beforehand in the DFT code, with the same PAW files. A threshold shift is the vacuum step of a blank, which is the same stack with a layer of HfO₂, less this stack's.", "check_against_measurements": "This method missed its check: for six elements, differences between mean shifts were 0.32 V off, where 0.25 was allowed and predicting no change gives 0.44. That supports a large change's direction, and not its size. The other quantities are unchecked. No measured shift was compared for Zr.", "limits": "There is no silicon channel, gate metal or fixed charge, and the layer was put at the interface by hand. The potentials have no explicit long-range electrostatics. PET-MAD's energies favour large dipoles more than r²SCAN's do, so it probably exaggerates differences between layers. The slab's free faces can set its gap. The melt's height is fixed by an assumed volume for each oxide, which the added thickness mostly repeats.", "note": "This is one small glass. Its step scatters from glass to glass by 0.6 to 1.2 V, depending on the layer, so only the mean of many is a prediction. A state's shares are as the DFT code divides it among the atoms, and another division would give other shares.", "zero_of_the_shifts": "The blank only adds HfO₂ to HfO₂, which should shift nothing, yet its vacuum step lies 0.26 ± 0.05 V from that of the stack with no layer, for an unknown cause. So the zero of these shifts is unsure by about that much, and those from the blank were mostly more negative than the measured ones. This layer's mean shift is negative from the blank and positive from the stack with no layer, so the calculation doesn't show which way it moves a threshold.", "threshold_shift_of_all_cells_V": {"mean": -0.186, "standard_error": 0.068, "cells": 127, "mean_from_the_stack_with_no_layer": 0.075}, "r2SCAN": {"vacuum_step_hafnia_less_silica_eV": -1.833, "slab_gap_eV": 3.192, "highest_filled_state_shares": {"O": 0.94, "Si": 0.05, "Hf": 0.0, "Zr": 0.0, "Mg": 0.01}, "lowest_empty_state_shares": {"O": 0.34, "Si": 0.0, "Hf": 0.06, "Zr": 0.59, "Mg": 0.0}, "threshold_shift_V": 0.372, "largest_force_left_eV_per_angstrom": 0.064, "dopants": {"Mg": {"effective_coordination_number": 4.2, "oxygen_bond_angstrom": 2.009, "share_of_its_oxygens_on_Si": 0.61, "share_of_its_oxygens_on_Hf": 0.33}, "Zr": {"effective_coordination_number": 5.61, "oxygen_bond_angstrom": 2.097, "share_of_its_oxygens_on_Si": 0.35, "share_of_its_oxygens_on_Hf": 0.47}}, "Si_O_Si_bridges": 41, "oxygens_on_one_Si": 14, "O_O_bonds": 0}, "structure_from_the_learned_potentials": {"cell_angstrom": [10.5, 10.5, 29.0], "elements": "O Si O O O O O O O O O O O Si Si Si O O Si Si O O O O Si Si O Si Si O Si O Si O O O O Si O Si Si O O O Si O O O O O Si O O O O O O O Si O Si O Si O O Si Si Si Si O O O Hf O O Hf Hf O O O O O O O O O O O O Hf O O O Hf O Hf O O O O O O Hf O Hf O O Hf Hf Hf O O Hf O O O Hf Hf O O O O Hf O Hf Hf O Hf O Hf O Hf O O Hf Hf O O O Hf O O O Hf O O O Zr Zr Mg Mg Zr O Mg O O O Zr Mg O O O O O", "tags": "01100111000100001100110111110001100100111000001010010110000111100011001111121122222111212221111211212221112211212222112211212122112221122211121211111111111111111111", "positions_angstrom": [[9.02, 7.674, 6.303], [9.909, 7.832, 11.483], [1.832, 9.462, 9.957], [6.569, 7.898, 8.913], [5.704, 0.952, 7.955], [0.34, 8.59, 12.581], [9.218, 6.487, 12.249], [5.047, 0.086, 11.834], [7.184, 9.766, 6.365], [5.627, 4.313, 5.737], [6.888, 3.154, 7.622], [0.93, 2.242, 12.333], [9.786, 10.264, 6.263], [10.114, 6.482, 6.641], [3.222, 9.884, 6.583], [6.782, 3.162, 5.993], [3.018, 0.999, 13.086], [4.18, 5.55, 12.814], [4.653, 4.762, 7.003], [9.652, 3.538, 6.278], [5.512, 6.018, 10.512], [2.891, 7.306, 11.085], [3.261, 10.345, 8.135], [5.729, 2.245, 10.047], [5.542, 6.175, 12.104], [1.923, 7.829, 9.971], [2.574, 1.46, 10.319], [3.842, 4.044, 13.443], [9.175, 4.836, 8.9], [6.327, 1.685, 5.503], [5.993, 0.391, 6.431], [6.987, 10.377, 10.161], [4.533, 0.184, 16.138], [0.166, 2.249, 6.136], [3.303, 5.57, 6.578], [0.861, 4.991, 12.396], [5.41, 5.811, 7.969], [2.508, 6.942, 6.995], [3.16, 9.017, 13.164], [6.183, 0.983, 11.058], [7.664, 9.006, 9.607], [2.224, 7.022, 8.588], [3.272, 8.268, 6.503], [9.987, 6.098, 8.233], [8.67, 9.215, 6.794], [1.891, 0.118, 5.962], [8.563, 8.523, 10.905], [4.352, 3.371, 7.839], [3.482, 3.219, 12.102], [10.084, 5.055, 5.831], [0.534, 0.724, 6.665], [9.685, 4.472, 10.388], [1.067, 7.062, 6.284], [1.146, 9.642, 14.751], [9.113, 3.934, 12.99], [8.748, 9.251, 8.415], [8.274, 3.358, 5.422], [9.363, 3.619, 7.861], [5.638, 2.512, 8.428], [5.425, 3.637, 17.655], [4.124, 10.33, 13.153], [5.166, 3.679, 14.328], [9.862, 4.932, 11.922], [4.597, 10.316, 5.863], [0.81, 0.624, 8.295], [6.348, 6.304, 9.168], [2.406, 1.951, 11.898], [1.631, 8.631, 13.628], [2.168, 0.381, 9.185], [7.698, 5.417, 9.164], [6.956, 1.774, 12.266], [6.05, 7.54, 12.712], [0.099, 7.703, 18.104], [9.183, 3.91, 17.736], [7.224, 6.156, 19.897], [1.965, 0.756, 23.146], [1.844, 10.247, 19.491], [2.031, 6.77, 17.718], [3.714, 7.155, 23.577], [3.714, 9.962, 23.518], [7.213, 9.964, 23.526], [7.216, 1.905, 23.576], [3.715, 4.712, 23.523], [7.191, 8.885, 20.007], [3.633, 9.388, 16.611], [3.874, 6.155, 19.37], [8.955, 4.759, 21.57], [3.567, 8.864, 19.644], [8.964, 7.48, 21.762], [8.964, 0.758, 23.148], [5.463, 10.007, 21.564], [5.489, 0.798, 17.342], [1.161, 9.444, 17.68], [5.39, 10.185, 19.397], [0.312, 8.798, 19.941], [1.965, 6.007, 23.15], [5.867, 6.192, 17.75], [7.358, 6.238, 15.383], [8.954, 10.008, 21.564], [7.244, 3.623, 19.779], [7.213, 4.715, 23.531], [5.464, 4.759, 21.569], [5.466, 0.757, 23.15], [2.185, 3.973, 17.759], [5.584, 4.905, 19.461], [6.971, 0.853, 19.627], [3.715, 1.903, 23.576], [0.216, 3.343, 22.05], [10.494, 2.296, 18.124], [2.059, 5.133, 19.392], [1.962, 4.754, 21.568], [0.263, 6.146, 19.486], [3.717, 8.593, 22.047], [1.966, 2.228, 21.758], [5.465, 7.48, 21.764], [1.962, 10.003, 21.563], [4.006, 7.504, 17.769], [9.007, 4.957, 19.506], [0.213, 9.962, 23.516], [0.216, 7.155, 23.576], [3.836, 0.966, 19.51], [0.076, 0.876, 19.71], [0.215, 8.592, 22.046], [0.351, 1.746, 16.171], [7.215, 3.348, 22.053], [8.796, 10.401, 19.456], [7.216, 7.156, 23.578], [3.716, 3.344, 22.05], [0.003, 6.811, 16.194], [3.628, 2.433, 18.112], [0.217, 1.904, 23.575], [8.964, 6.009, 23.153], [5.467, 2.23, 21.764], [5.674, 8.698, 17.972], [7.291, 7.608, 18.484], [5.466, 6.008, 23.154], [8.965, 2.232, 21.762], [0.214, 4.713, 23.521], [8.859, 8.89, 18.049], [1.627, 0.301, 16.231], [3.774, 3.644, 19.851], [1.965, 7.477, 21.76], [0.228, 4.491, 15.354], [7.214, 8.597, 22.05], [2.57, 4.247, 14.406], [0.209, 3.628, 19.855], [4.991, 10.458, 14.573], [1.797, 5.8, 15.749], [7.217, 3.354, 13.45], [0.709, 3.452, 13.78], [7.609, 6.798, 13.497], [5.756, 5.006, 16.009], [1.883, 1.359, 18.164], [7.052, 2.224, 18.177], [6.713, 5.094, 12.635], [7.504, 3.718, 15.453], [1.854, 7.077, 14.141], [9.072, 5.202, 16.157], [2.345, 6.15, 12.409], [8.786, 1.316, 17.982], [3.408, 1.414, 16.125], [8.802, 6.346, 17.919], [0.376, 7.332, 10.331], [3.976, 6.106, 16.08]]}, "structure_after_r2SCAN": {"cell_angstrom": [10.5, 10.5, 29.0], "elements": "O Si O O O O O O O O O O O Si Si Si O O Si Si O O O O Si Si O Si Si O Si O Si O O O O Si O Si Si O O O Si O O O O O Si O O O O O O O Si O Si O Si O O Si Si Si Si O O O Hf O O Hf Hf O O O O O O O O O O O O Hf O O O Hf O Hf O O O O O O Hf O Hf O O Hf Hf Hf O O Hf O O O Hf Hf O O O O Hf O Hf Hf O Hf O Hf O Hf O O Hf Hf O O O Hf O O O Hf O O O Zr Zr Mg Mg Zr O Mg O O O Zr Mg O O O O O", "tags": "01100111000100001100110111110001100100111000001010010110000111100011001111121122222111212221111211212221112211212222112211212122112221122211121211111111111111111111", "positions_angstrom": [[9.02, 7.674, 6.303], [9.922, 7.797, 11.415], [1.835, 9.469, 9.964], [6.569, 7.898, 8.913], [5.704, 0.952, 7.955], [0.339, 8.618, 12.459], [9.29, 6.448, 12.213], [5.019, 0.086, 11.648], [7.184, 9.766, 6.365], [5.627, 4.313, 5.737], [6.888, 3.154, 7.622], [0.896, 2.155, 12.325], [9.786, 10.264, 6.263], [10.114, 6.482, 6.641], [3.222, 9.884, 6.583], [6.782, 3.162, 5.993], [3.049, 1.013, 13.019], [4.164, 5.522, 12.771], [4.653, 4.762, 7.003], [9.652, 3.538, 6.278], [5.474, 5.987, 10.473], [2.901, 7.311, 11.058], [3.261, 10.345, 8.135], [5.76, 2.271, 10.035], [5.495, 6.177, 12.055], [1.932, 7.842, 9.949], [2.569, 1.48, 10.282], [3.823, 4.001, 13.364], [9.175, 4.836, 8.9], [6.327, 1.685, 5.503], [5.993, 0.391, 6.431], [7.053, 10.389, 10.127], [4.605, 0.328, 15.869], [0.166, 2.249, 6.136], [3.303, 5.57, 6.578], [0.899, 4.864, 12.362], [5.41, 5.811, 7.969], [2.508, 6.942, 6.995], [3.191, 9.035, 13.023], [6.214, 0.983, 10.991], [7.664, 8.991, 9.59], [2.224, 7.022, 8.588], [3.272, 8.268, 6.503], [9.987, 6.098, 8.233], [8.67, 9.215, 6.794], [1.891, 0.118, 5.962], [8.53, 8.441, 10.888], [4.352, 3.371, 7.839], [3.422, 3.236, 12.005], [10.084, 5.055, 5.831], [0.534, 0.724, 6.665], [9.68, 4.439, 10.378], [1.067, 7.062, 6.284], [1.168, 9.608, 14.582], [9.094, 3.926, 12.982], [8.748, 9.251, 8.415], [8.274, 3.358, 5.422], [9.363, 3.619, 7.861], [5.638, 2.512, 8.428], [5.394, 3.786, 17.338], [4.149, 10.333, 12.985], [5.173, 3.627, 14.186], [9.901, 4.868, 11.916], [4.597, 10.316, 5.863], [0.81, 0.624, 8.295], [6.348, 6.304, 9.168], [2.371, 1.953, 11.849], [1.667, 8.606, 13.454], [2.168, 0.381, 9.185], [7.698, 5.417, 9.164], [6.974, 1.727, 12.227], [5.965, 7.574, 12.615], [0.119, 7.846, 17.76], [9.17, 4.016, 17.428], [7.241, 6.294, 19.566], [1.982, 0.873, 22.778], [1.87, 10.409, 19.127], [2.05, 6.93, 17.468], [3.731, 7.272, 23.209], [3.731, 10.079, 23.15], [7.23, 10.081, 23.158], [7.233, 2.022, 23.208], [3.731, 4.83, 23.155], [7.22, 9.024, 19.642], [3.628, 9.603, 16.37], [3.904, 6.282, 19.064], [8.971, 4.876, 21.202], [3.599, 8.996, 19.311], [8.98, 7.598, 21.394], [8.98, 0.876, 22.78], [5.48, 10.124, 21.196], [5.6, 0.93, 17.023], [1.165, 9.612, 17.346], [5.445, 10.339, 19.038], [0.313, 8.959, 19.585], [1.982, 6.124, 22.782], [5.891, 6.321, 17.444], [7.372, 6.385, 15.14], [8.97, 10.125, 21.196], [7.255, 3.747, 19.42], [7.229, 4.832, 23.163], [5.48, 4.876, 21.201], [5.482, 0.875, 22.782], [2.202, 4.174, 17.395], [5.607, 5.032, 19.121], [7.036, 0.997, 19.26], [3.731, 2.02, 23.208], [0.232, 3.461, 21.682], [10.512, 2.437, 17.727], [2.062, 5.293, 19.071], [1.979, 4.872, 21.2], [0.262, 6.289, 19.164], [3.733, 8.71, 21.679], [1.982, 2.346, 21.39], [5.481, 7.597, 21.396], [1.979, 10.121, 21.195], [4.021, 7.642, 17.497], [9.021, 5.089, 19.163], [0.229, 10.08, 23.148], [0.232, 7.272, 23.208], [3.859, 1.095, 19.12], [0.104, 1.036, 19.336], [0.232, 8.709, 21.678], [0.462, 1.922, 15.704], [7.231, 3.466, 21.685], [8.846, 10.522, 19.081], [7.233, 7.274, 23.21], [3.732, 3.461, 21.682], [0.037, 6.92, 15.908], [3.635, 2.605, 17.768], [0.233, 2.021, 23.207], [8.98, 6.126, 22.785], [5.484, 2.348, 21.396], [5.695, 8.831, 17.626], [7.312, 7.736, 18.134], [5.482, 6.125, 22.786], [8.981, 2.349, 21.394], [0.23, 4.83, 23.153], [8.876, 9.016, 17.679], [1.718, 0.421, 15.878], [3.76, 3.77, 19.508], [1.981, 7.595, 21.392], [0.235, 4.568, 15.214], [7.231, 8.715, 21.682], [2.592, 4.187, 14.368], [0.246, 3.756, 19.479], [5.089, 10.499, 14.344], [1.822, 5.825, 15.573], [7.196, 3.353, 13.354], [0.679, 3.211, 13.907], [7.617, 6.927, 13.276], [5.75, 5.172, 15.722], [1.896, 1.525, 17.785], [7.12, 2.366, 17.766], [6.707, 5.137, 12.581], [7.465, 3.831, 15.335], [1.885, 7.056, 13.93], [9.071, 5.338, 15.864], [2.333, 6.05, 12.263], [8.846, 1.407, 17.558], [3.502, 1.572, 15.811], [8.816, 6.468, 17.6], [0.39, 7.312, 10.269], [3.98, 6.259, 15.824]]}, "run_times": ["melt and quench of 2 cells with the learned potential PET-MAD, 64 runs (164 atoms): 2,145 to 4,724 s each on 4 vCPUs (AMD EPYC, Intel Xeon).", "r²SCAN relaxation, 127 runs (164 atoms): 98 to 1,416 s each on 16 vCPUs (AMD EPYC, Intel Xeon).", "HSE06 single point, 4 runs (164 atoms): 370 to 740 s each on 16 vCPUs (AMD EPYC, Intel Xeon)."]}